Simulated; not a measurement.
{"formula": "MgO", "space_group": "Ibam", "property": "elastic stiffness", "method": {"name": "r²SCAN, from the stresses under strains of about 1% with the atoms relaxed, at 0 K", "program": "dft", "known_error": "In our tests of r²SCAN on semiconductors and insulators without moments, the bulk modulus was typically 6% from the measured one (167 crystals), and the shear modulus 4%, mostly too high (57)."}, "notes": ["The constants are the independent ones, in Voigt's notation, with x along a and y in the plane of a and b.", "The first three moduli are a polycrystal's, as Hill's means of Reuss's and Voigt's bounds, and they give the sound speeds and the Debye temperature. The hydrostatic bulk modulus is a single crystal's, in the limit of zero pressure. The minimum conductivity is Cahill's estimate of what vibrations alone would carry in the same solid fully disordered, at high temperature, and isn't the crystal's.", "An elastically stable crystal can still have unstable vibrations.", "The remaining notes are on the crystal's structure and ground state.", "The gap in r²SCAN is typically 20 to 30% too narrow, by our tests."], "caution": "Some of these results are doubtful; see the notes after them.", "structure": {"cell": {"a": 6.083, "b": 21.391, "c": 4.168}, "sites": [["Mg", "8j", 0.165, 0.1282, 0], ["Mg", "8j", 0.1657, 0.2906, 0], ["Mg", "8j", 0.1671, 0.4524, 0], ["O", "8j", 0.1656, 0.8717, 0], ["O", "8j", 0.1658, 0.7094, 0], ["O", "8j", 0.1713, 0.5475, 0]], "relaxed_in": "r²SCAN", "starting_structure": "a calculated one from the Alexandria database"}, "values": {"bulk_modulus_GPa": 128, "shear_modulus_GPa": 66.4, "young_modulus_GPa": 170, "poisson_ratio": 0.28, "elastically_stable": true, "elastic_constants_GPa": {"C11": 151, "C12": 125, "C13": 67.7, "C22": 207, "C23": 83.0, "C33": 276, "C44": 126, "C55": 109, "C66": 39.2}, "density_g_per_cm3": 2.96, "hydrostatic_bulk_modulus_GPa": 125, "bulk_modulus_bounds_GPa": [125, 132], "shear_modulus_bounds_GPa": [54.0, 78.7], "universal_anisotropy_index": 2.3, "bulk_over_shear_modulus": 1.93, "young_moduli_along_x_y_z_GPa": [74.2, 101, 239], "linear_compressibilities_along_x_y_z_per_TPa": [4.76, 1.11, 2.12], "longitudinal_sound_speed_km_per_s": 8.56, "transverse_sound_speed_km_per_s": 4.73, "mean_sound_speed_km_per_s": 5.27, "debye_temperature_K": 700, "minimum_lattice_thermal_conductivity_W_per_m_K": 2.0}, "measured": ["Measured on MgO (Fm-3m): Debye temperature 945 K (300 K, from elastic constants).", "Measured on MgO (Fm-3m): Debye temperature 950 K (calorimetric, from low-temperature heat capacity).", "Measured on MgO (periclase, Fm-3m): Debye temperature 940 K (approximate value).", "Measured on MgO (phase not stated): Poisson's ratio 0.18 (zero pressure).", "Measured on MgO (Fm-3m): Poisson's ratio 0.18 (298 K).", "Measured on MgO (Fm-3m): Poisson's ratio 0.173 (treated as isotropic solid).", "Measured on MgO (Fm-3m): Young's modulus 294.7 GPa (ceramic, 298 K, sample density 3.506 g/cm3).", "Measured on MgO (Fm-3m): Young's modulus 332 GPa (polycrystal).", "Measured on MgO (rock-salt, Fm-3m): Young's modulus 300 GPa.", "Measured on MgO (Fm-3m): bulk modulus 163.1 GPa (experimental value quoted from Sinogeikin and Bass).", "Measured on MgO (halite, Fm-3m): bulk modulus 162 GPa.", "Measured on MgO (Fm-3m): density 3.5 g/cm³ (theoretical density).", "Measured on MgO (periclase, Fm-3m): density 3581 kg/m³ (X-ray density).", "Measured on MgO (magnesia, Fm-3m): density 3.58 g/cm³.", "Measured on MgO (rock salt, Fm-3m): longitudinal speed of sound 9.708 km/s (298 K, Hill average from single-crystal constants, ultrasonic pulse).", "Measured on MgO (Fm-3m): longitudinal speed of sound 9.5 km/s (298 K).", "Measured on MgO (rock salt, Fm-3m): longitudinal speed of sound 9.709 km/s (293 K, Hill average of single-crystal constants, resonance).", "Measured on MgO (periclase, Fm-3m): shear modulus 130.8 GPa (298 K).", "Measured on MgO (rock salt, Fm-3m): shear modulus 130 GPa (293 K).", "Measured on MgO (Fm-3m): shear modulus 132 GPa (ceramic, 298 K, extrapolated to zero porosity).", "Measured on MgO (rock salt, Fm-3m): transverse speed of sound 6.046 km/s (298 K, Hill average from single-crystal constants, ultrasonic pulse).", "Measured on MgO (rock salt, Fm-3m): transverse speed of sound 6.049 km/s (300 K, Hill average from single-crystal constants, ultrasonic pulse).", "Measured on MgO (rock salt, Fm-3m): transverse speed of sound 6.051 km/s (298 K, Hill average from single-crystal constants, ultrasonic pulse)."], "ground_state": {"method": "r²SCAN", "program": "dft", "energy_above_hull_meV_per_atom": 91, "magnetic_order": "none"}, "notes_on_the_results": {"notes": ["The crystal is so anisotropic that its polycrystal's shear modulus, and what follows from that, is only a rough guide.", "The remaining notes are on the crystal's structure and ground state.", "The crystal lies 91 meV per atom above another structure of this formula, a measured one (COD 9006768) in space group Fm-3m."]}, "run_times": {"this_property": ["r²SCAN relaxation in a fixed cell for the elastic constants, 7 runs (24 atoms, 80 k-points): from 9 s (1 step) to 34 s (4 steps) on 16 vCPUs, summing to 1.9 min."]}}